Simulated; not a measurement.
{"property": "adsorption energy", "adsorbate": "EtCOOH", "adsorbate_name": "propionic acid", "adsorbate_formula": "C3H6O2", "surface": "bare α-MoO₃(010)", "series": ["Adsorption of the carboxylic acids, RCOOH, on bare α-MoO₃(010), changing the group R", "Adsorption of ethyl compounds, EtX, on bare α-MoO₃(010), changing the head group X", "Adsorption of EtCOOH on bare oxides, changing the oxide"], "definition": "The energy of the slab with one adsorbate, less those of the relaxed clean slab and the free adsorbate, so that a negative one means binding. It has no zero-point, thermal or spin–orbit term.", "method": "Plane-wave PAW DFT, with a dipole correction and Gaussian smearing of 0.01 eV, extrapolated to none. r²SCAN+rVV10 relaxed the slabs at a cutoff of 570 eV with a shifted 2×2 mesh. rev-vdW-DF2, RPBE-D3, HSE06-D3 and ωB97M-V are self-consistent single points on those structures, at 510 eV (570 for ωB97M-V). D3 is the dftd3 library's, with zero damping for RPBE and Becke–Johnson damping for HSE06. The free adsorbate is in a box, at Γ, relaxed from a conformer that the learned potential OrbMol chose. The DFT code's cutoffs are the middle of a smooth edge, and its single points have its search for lower electronic states. The slab's runs have no spin, and that with the adsorbate was tested for a magnetic state.", "slab": "The slab was cut from the bulk crystal, with one double layer of octahedra, of which the lower Mo and two in three of their O are held. Its cell has 54 O and 18 Mo, and one adsorbate on one side, which is 0.77 per nm².", "search": "The learned potential PET-MAD with D3 and another learned potential proposed poses from 240 starts and 48 further moves. DFT took a few steps in 10 trials, and went on to relax 5. The search was for the whole molecule, and didn't look for its reactions, whose products may lie much lower. Starts were put in contact, so a barrier may lie between the gas and a structure here.", "known_errors": "Against 25 measured energies of small molecules on bare MgO, TiO₂ and ZnO, r²SCAN+rVV10 passed our check. It missed them by 0.12 eV on average (20% of their mean), always binding too strongly, and changes between like cases by 0.08 eV (23%). The other methods' errors in the energies were 9% in rev-vdW-DF2, 17% in RPBE-D3, 24% in HSE06-D3 and 19% in ωB97M-V. In 76 adsorptions of molecules on silicon and, less often, its oxide and nitride, mostly weak ones, the mean differences from our values corrected to CCSD(T) were 8% (0.05 eV) for r²SCAN+rVV10, 10% for rev-vdW-DF2, 12% for ωB97M-V, 15% for RPBE-D3 and 17% for HSE06-D3. In 70 random cases, two searches that were at least as thorough as this one differed by over 0.05 eV in five (by up to 1.2 eV, or about 50%), and in a sixth only one of them found a minimum with the molecule whole. So a lower structure is missed in a few per cent or more. In 25 cases, 1.3 to 2 times the area moved the energy by 0.02 eV on average (1%), and 0.19 at most. In 27 cases on nine crystalline faces, a slab half as thick again moved it by 0.01 eV on average (1%) and 0.08 at most, but on rutile TiO₂(110) the thickness moved it by up to 0.3 eV (12%).", "notes": ["The face's indices are those of the setting Pbnm. The slab is one sheet, which is too thin for a step that removes Mo."], "adsorption_energy_eV": {"r²SCAN+rVV10": -0.56, "rev-vdW-DF2": -0.43, "RPBE-D3": -0.38, "HSE06-D3": -0.47, "ωB97M-V": -0.54}, "agreement": "The 5 functionals agree on the sign. They span 0.18 eV, or 32% of r²SCAN+rVV10's value.", "log10_of_the_desorption_rate_per_s": {"about": "Only an estimate, which takes the binding energy for the barrier. Its prefactor of 1e16 per second is assumed, and could be off by two or three powers of ten. Each 0.1 eV of error in the energy is about another, and r²SCAN+rVV10 mostly binds too strongly, so the true rate is probably higher, and may lie outside the range. A reaction may come first.", "150 °C": {"r²SCAN+rVV10": 9, "range_over_the_functionals": [9, 11]}, "300 °C": {"r²SCAN+rVV10": 11, "range_over_the_functionals": [11, 13]}}, "in_r²SCAN+rVV10": {"geometry": {"about": "A bond here is a distance within 0.4 Å of the sum of two covalent radii, or 0.3 Å with H.", "binding": "No atom of it is within bonding distance of the surface. It donates 1 hydrogen bond.", "hydrogen_bonds_ang": [{"adsorbate O–H···O": 1.89}], "height_of_its_lowest_O_over_the_outermost_O_ang": 0.47, "its_most_changed_bonds_free_and_adsorbed_ang": {"C–O": [[1.356, 1.337], [1.204, 1.216]], "C–C": [[1.517, 1.533], [1.502, 1.499]]}, "largest_move_in_the_slab_but_for_H_ang": {"O": 0.21}, "shortest_distance_to_its_periodic_images_ang": 7.2}, "parts_of_the_energy_eV": {"straining_the_slab": 0.08, "straining_the_adsorbate": 0.07, "joining_the_two_in_those_shapes": -0.71}, "rVV10's_term_within_the_whole_eV": -0.28, "bader_charges_e": {"net_on_the_adsorbate's_atoms": 0.03, "at_its_closest_bonds_before_and_after": {"adsorbate H (which had bonds to 1 O)": [0.59, 0.62], "surface O (which had bonds to 1 Mo)": [-0.71, -0.77]}}, "dipole_of_the_free_adsorbate_debye": 1.65, "shift_of_the_vacuum_level_on_adsorption_eV": -0.45, "structure": {"about": "In Å, from the slab's nearest atom, with z along the outward normal.", "cell_ang": [[11.036, 0.0, 0.0], [0.0, 11.71, 0.0], [0.0, 0.0, 27.0]], "adsorbate": ["C 4.29 -2.17 2.61", "C 2.89 -2.78 2.59", "C 2.00 -2.00 1.66", "O 1.99 -2.12 0.45", "O 1.24 -1.11 2.30", "H 4.94 -2.75 3.27", "H 4.73 -2.18 1.61", "H 4.27 -1.14 2.96", "H 2.93 -3.80 2.23", "H 2.46 -2.76 3.59", "H 0.73 -0.63 1.63"], "nearest_atoms_of_the_slab": ["O 0.00 0.00 0.00", "O 3.96 -4.10 -0.03", "O -0.02 -4.04 -0.01", "O 3.85 0.00 0.01", "O 3.82 -2.09 -1.83", "O 0.07 -2.08 -1.86", "O 1.94 -0.23 -2.16", "Mo 3.80 -3.83 -1.67", "O 1.94 -4.11 -2.16", "Mo 0.09 -3.82 -1.65", "Mo 0.09 0.08 -1.67", "Mo 3.78 0.08 -1.65", "O 7.44 -3.99 -0.03", "O 7.46 -0.10 -0.02"]}}, "orbital_levels_from_the_vacuum_eV": {"about": "A thin slab's edges differ from a thick crystal's, and may be those of either face. An empty level within 1.2 eV of the vacuum is left out.", "r²SCAN+rVV10": {"clean_slab_over_the_whole_zone": {"highest_filled": -8.9, "lowest_empty": -6.58}, "free_adsorbate": {"highest_filled": -6.78}, "clean_slab_on_the_mesh": {"highest_filled": -9.01, "lowest_empty": -6.4}, "with_the_adsorbate_on_the_mesh": {"highest_filled": -7.06, "lowest_empty": -5.94, "shares_of_those_on_the_adsorbate": [0.95, 0.0]}}, "HSE06": {"clean_slab_over_the_whole_zone": {"highest_filled": -9.62, "lowest_empty": -6.35}, "free_adsorbate": {"highest_filled": -7.75}, "clean_slab_on_the_mesh": {"highest_filled": -9.74, "lowest_empty": -6.15}, "with_the_adsorbate_on_the_mesh": {"highest_filled": -7.93, "lowest_empty": -5.71, "shares_of_those_on_the_adsorbate": [0.95, 0.0]}}}, "runs_below": "They are those on the slab with its adsorbate, and any that ran out of memory. The references' had like inputs, and are left out with their warnings. The first steps were stopped after six on purpose, which the DFT code can call a failure.", "run_times": ["relaxations with a learned potential, and not DFT (83 atoms): 35 s on one shared H100.", "search for poses with the learned potential PET-MAD-S 1.6.0 and D3 (83 atoms): 666 s on 16 vCPUs (Intel Xeon).", "r²SCAN+rVV10 first steps from several poses in the DFT code, 3 runs (83 atoms): 520 to 1,461 s each on 8 vCPUs (AMD EPYC, Intel Xeon).", "r²SCAN+rVV10 relaxation, 5 runs (83 atoms): 55 to 1,095 s each on 8 vCPUs (AMD EPYC, Intel Xeon).", "r²SCAN+rVV10 single point, 2 runs (83 atoms): 470 to 846 s each on 8 vCPUs (AMD EPYC, Intel Xeon).", "rev-vdW-DF2 and RPBE single points (83 atoms): 65 s on 8 vCPUs (AMD EPYC).", "HSE06 single point (83 atoms): 1,407 s on 8 vCPUs (AMD EPYC).", "run in the DFT code that needed more memory: 1,762 s on 8 vCPUs (Intel Xeon).", "ωB97M-V single point (83 atoms): 2,313 s on 16 vCPUs (Intel Xeon)."]}